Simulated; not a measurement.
{"formula": "Zr(HPO4)2", "space_group": "I4_1cd", "property": "elastic stiffness", "method": {"name": "r²SCAN, from the stresses under small strains with the atoms relaxed, at 0 K", "program": "dft", "known_error": "In our tests of r²SCAN on semiconductors and insulators without moments, the bulk modulus was typically 6% from the measured one (167 crystals), and the shear modulus 4%, mostly too high (57)."}, "notes": ["The remaining notes are on the crystal's structure and ground state.", "The gap in r²SCAN is typically 20 to 30% too narrow, by our tests."], "caution": "Some of these results are doubtful; see the notes after them.", "structure": {"cell": {"a": 11.334, "c": 10.802}, "sites": [["Zr", "8a", 0, 0, 0], ["H", "16b", 0.2065, 0.2366, 0.3417], ["P", "16b", 0.0393, 0.1963, 0.2528], ["O", "16b", 0.0053, 0.1293, 0.865], ["O", "16b", 0.0173, 0.3177, 0.7475], ["O", "16b", 0.0199, 0.1293, 0.1333], ["O", "16b", 0.1789, 0.21, 0.261]], "relaxed_in": "r²SCAN", "starting_structure": "a measured one from the Crystallography Open Database"}, "values": {"bulk_modulus_GPa": null, "shear_modulus_GPa": null, "young_modulus_GPa": null, "poisson_ratio": null, "elastically_stable": null, "elastic_constants_GPa": null, "density_g_per_cm3": 2.71}, "measured": ["Measured on Zr(HPO4)2 (γ): density 2.79 g/cm³.", "Measured on Zr(HPO4)2 (α): density 2.62 g/cm³."], "ground_state": {"method": "r²SCAN", "program": "dft", "energy_above_hull_meV_per_atom": 2, "magnetic_order": "none"}, "notes_on_the_results": {"notes": ["A strain of about 1% moves atoms by up to 0.19 Å, too far for the stresses to be taken as linear in it, so there are no reliable elastic constants. The crystal is very soft along that motion, or unstable. Atoms of the site O2, counting that element's sites in the structure's order, move furthest, one of them roughly along c, under the strain ε₂ = −1%, ε₅ = +1.5% (x along a and y in the plane of a and b).", "A linear fit to the stresses all the same gives, in GPa, C₁₁ = 128, C₁₂ = 3.7, C₁₃ = 46.7, C₃₃ = 145, C₄₄ = 11.7, C₆₆ = 6.8 (atoms relaxed under strains of about 1%, x along a and y in the plane of a and b). Hill's mean of those gives a bulk modulus of 64.5 GPa and a shear modulus of 20.1 GPa. These numbers may be far off, and don't count as results."]}, "run_times": {"this_property": ["r²SCAN relaxation in a fixed cell for the elastic constants, 3 runs (52 atoms, 3×3×3 k-mesh): from 53 s (8 steps) to 86 s (7 steps) on 16 vCPUs (AMD EPYC), summing to 3.6 min.", "r²SCAN relaxation in a fixed cell for the elastic constants (52 atoms, 3×3×3 k-mesh, 7 steps): 5 s on one H100 GPU.", "Together these used 58 vCPU-minutes and 5 s of an H100."]}}